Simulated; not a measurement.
{"property": "adsorption energy", "adsorbate": "HF", "adsorbate_name": "hydrogen fluoride", "adsorbate_formula": "HF", "surface": "bare IrO₂(110)", "series": ["Adsorption of the hydrides of C, N, O and F on bare IrO₂(110), changing the element", "Adsorption of the hydrogen halides on bare IrO₂(110), changing the halogen", "Adsorption of HF on the bare (110) faces of rutile oxides, changing the metal"], "definition": "The energy of the slab with one adsorbate, less those of the relaxed clean slab and the free adsorbate, so that a negative one means binding. It has no zero-point, thermal or spin–orbit term.", "method": "Plane-wave PAW DFT, with a dipole correction and Gaussian smearing of 0.2 eV, extrapolated to none. r²SCAN+rVV10 relaxed the slabs at a cutoff of 570 eV with a shifted 2×2 mesh, and their energies are single points with a Γ-centred 3×3 mesh. rev-vdW-DF2, vdW-DF2 and RPBE each relaxed the lowest structure and its references again, with no search of its own (so a looser form may be lower in it) and with the slab scaled to its own lattice, at 510 eV (570 for vdW-DF2). The free adsorbate is in a box, at Γ with 0.01 eV of smearing. The DFT code's cutoffs are the middle of a smooth edge, and its single points have its search for lower electronic states. The slab's runs have no spin.", "slab": "The slab was cut from the bulk crystal, with 3 trilayers. The lowest is held at the bulk's places. Its cell has 72 O and 36 Ir, and one adsorbate on one side, which is 0.83 per nm².", "search": "The learned potential PET-MAD with D3 and another learned potential proposed poses from 208 starts and 24 further moves. DFT took a few steps in 12 trials, and went on to relax 7. The search was for the whole molecule, and didn't look for its reactions, whose products may lie much lower. Starts were put in contact, so a barrier may lie between the gas and a structure here.", "known_errors": "Against 5 measured energies of small molecules on RuO₂, IrO₂ and TiN, r²SCAN+rVV10 failed our check. It missed them by 0.47 eV on average (41% of their mean), mostly binding too strongly. The other methods' errors in the energies were 31% in rev-vdW-DF2, 17% in vdW-DF2 and 36% in RPBE. None of those adsorbates split or took the slab's atoms. Against the RPA on its own structures, on Cu, Ru, Mo and TiN, r²SCAN+rVV10 bound molecules more strongly by 0.42 eV on average (44%, in 38 cases), and atoms and radicals by 0.45 eV (12%, in 17). rev-vdW-DF2 did so by 21% and 13%. In 70 random cases, two searches that were at least as thorough as this one differed by over 0.05 eV in five (by up to 1.2 eV, or about 50%), and in a sixth only one of them found a minimum with the molecule whole. So a lower structure is missed in a few per cent or more. In 25 cases, 1.3 to 2 times the area moved the energy by 0.02 eV on average (1%), and 0.19 at most. On ten metallic faces two more held layers moved CO's and O's energies by 0.06 eV on average (2%), and by 0.13 at most.", "notes": ["This thin slab shears by about 0.2 Å across its rows, which a thick one may not."], "outcome": "No start stayed whole when DFT relaxed it, even one that began with no bond to the surface, so there is no value for the whole adsorbate. The rest is for the lowest product of those starts or of the same at other sites, which needn't be the lowest that there is.", "energy_of_that_product_eV": {"r²SCAN+rVV10": -2.4, "rev-vdW-DF2": -2.07, "vdW-DF2": -1.97, "RPBE": -1.65}, "agreement": "The 4 functionals agree on the sign. They span 0.75 eV, or 31% of r²SCAN+rVV10's value.", "in_r²SCAN+rVV10": {"geometry": {"about": "A bond here is a distance within 0.4 Å of the sum of two covalent radii, or 0.3 Å with H.", "binding": "It is split into F (bonded to the surface's Ir) and H (bonded to the surface's O). Within the adsorbate 1 F–H bond opened.", "bonds_to_the_surface": {"adsorbate F to surface Ir (which had 5 O among its neighbours)": {"ang": [1.93], "bond_index_ICOBI": [0.46]}, "adsorbate H to surface O (which had bonds to 2 Ir)": {"ang": [0.98], "bond_index_ICOBI": [0.75]}}, "hydrogen_bonds_ang": [{"surface O–H···F": 2.03}], "height_of_its_lowest_F_over_the_outermost_O_ang": 0.7, "largest_move_in_the_slab_but_for_H_ang": {"O": 0.12}, "shortest_distance_to_its_periodic_images_ang": 10.4}, "rVV10's_term_within_the_whole_eV": -0.12, "bader_charges_e": {"net_on_the_adsorbate's_atoms": 0.0, "at_its_closest_bonds_before_and_after": {"adsorbate F": [-0.72, -0.63], "surface Ir (which had 5 O among its neighbours)": [1.64, 1.9], "adsorbate H": [0.72, 0.63], "surface O (which had bonds to 2 Ir)": [-0.81, -1.05]}}, "dipole_of_the_free_adsorbate_debye": 1.79, "work_function_clean_and_covered_eV": [6.08, 6.2], "d_band_centre_of_the_clean_site_from_the_fermi_level_eV": {"Ir": -1.92}, "other_relaxed_structures": [{"binding": "It is split into F (bonded to the surface's Ir) and H (bonded to the surface's O). Within the adsorbate 1 F–H bond opened.", "energy_from_the_same_zero_eV": -2.36}], "structure": {"about": "In Å, from the slab's nearest atom, with z along the outward normal.", "cell_ang": [[11.395, 0.0, 0.0], [-4.374, 10.522, 0.0], [0.0, 0.0, 26.0]], "adsorbate": ["F 1.58 2.37 0.60", "H 0.45 0.67 0.54"], "nearest_atoms_of_the_slab": ["O 0.00 0.00 0.00", "Ir 1.74 2.60 -1.31", "Ir 1.34 -0.92 -1.28", "Ir -1.36 0.88 -1.28", "O -0.26 2.49 -1.36", "O 2.39 0.72 -1.36", "O 1.10 4.49 -1.24", "O 3.72 2.74 -1.24", "O -0.01 -0.02 -2.48", "O 2.65 -1.76 -0.12", "O -2.64 1.77 -0.12", "O 3.53 5.28 -0.11", "O 0.22 -2.52 -1.19", "O -2.41 -0.76 -1.19", "Ir -0.88 4.36 -1.37", "Ir 4.37 0.86 -1.37", "O 1.83 2.74 -3.26"]}}, "as_the_other_functionals_relaxed_it": {"rev-vdW-DF2": {"lattice_longer_by_percent": 0.6, "bond_from_its_F_to_Ir_ang": 1.95}, "vdW-DF2": {"lattice_longer_by_percent": 3.3, "bond_from_its_F_to_Ir_ang": 1.99}, "RPBE": {"lattice_longer_by_percent": 1.7, "bond_from_its_F_to_Ir_ang": 1.96}}, "orbital_levels_from_the_vacuum_eV": {"about": "An empty level within 1.2 eV of the vacuum is left out.", "r²SCAN+rVV10": {"free_adsorbate": {"highest_filled": -10.07}}}, "runs_below": "They are those on the slab with its adsorbate, and any that ran out of memory. The references' had like inputs, and are left out with their warnings. The first steps were stopped after six on purpose, which the DFT code can call a failure.", "run_times": ["relaxations with a learned potential, and not DFT (110 atoms): 17 s on one shared H100.", "search for poses with the learned potential PET-MAD-S 1.6.0 and D3 (110 atoms): 600 s on 16 vCPUs (Intel Xeon).", "r²SCAN+rVV10 first steps from several poses in the DFT code, 4 runs (110 atoms): 278 to 1,047 s each on 8 vCPUs (AMD EPYC, Intel Xeon).", "r²SCAN+rVV10 relaxation, 7 runs (110 atoms): 300 to 1,102 s each on 8 vCPUs (AMD EPYC).", "run in the DFT code that needed more memory, 2 runs: 406 to 912 s each on 8 vCPUs (AMD EPYC).", "r²SCAN+rVV10 single point (110 atoms): 778 s on 16 vCPUs (AMD EPYC).", "r²SCAN+rVV10 single point (110 atoms): 619 s on 8 vCPUs (AMD EPYC).", "rev-vdW-DF2 relaxation (110 atoms): 325 s on 8 vCPUs (AMD EPYC).", "rev-vdW-DF2 single point (110 atoms): 174 s on 8 vCPUs (AMD EPYC).", "vdW-DF2 relaxation (110 atoms): 299 s on 8 vCPUs (AMD EPYC).", "vdW-DF2 single point (110 atoms): 111 s on 16 vCPUs (AMD EPYC).", "RPBE relaxation (110 atoms): 184 s on 8 vCPUs (AMD EPYC).", "RPBE single point (110 atoms): 89 s on 8 vCPUs (AMD EPYC)."]}